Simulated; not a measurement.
{"material": "Al0.75Sc0.25N with Ca on 8.33% of the cation sites and Zr on 8.33% of the cation sites, stress-free", "wanted": "its permittivity, stiffness and piezoelectric constants", "series": ["Wurtzites with 4 Ca on cation sites and 4 Zr on cation sites, in a cell of 48 formula units, stress-free: the host changes", "Al0.75Sc0.25N with 4 X on cation sites and 4 Zr on cation sites, in a cell of 48 formula units, stress-free: the element X changes", "Al0.75Sc0.25N with 4 Ca on cation sites and 4 X on cation sites, in a cell of 48 formula units, stress-free: the element X changes", "Al0.75Sc0.25N with n Ca on cation sites and n Zr on cation sites, in a cell of 48 formula units, stress-free: the number n changes"], "method": "Plane-wave PAW DFT in our DFT code, at 0 K, in a neutral periodic cell of 48 formula units, Al28Sc12Zr4Ca4N48, with a smooth cutoff centred at 570 eV (510 in HSE06). Structures were searched with the learned potential PET-MAD, and relaxed on the forces of r²SCAN+rVV10. The cations are in one fixed quasi-random arrangement. The cell's a and c are relaxed, and it keeps its hexagonal shape. Values in r²SCAN, PBEsol, LDA and HSE06 are each relaxed again in that functional, on its own lattice. Gaps are between the last filled and the first empty level on four k-points that include Γ, after a search for lower electronic states. Optical permittivities and Born charges are by perturbation theory, on k-points that our DFT code refines. The ions' harmonic response, the stiffness and the Berry phases are by finite differences on the k-point (¼, ¼, ¼), and in HSE06 on those four points.", "definitions": "Permittivities are relative and at fixed strain, stiffnesses are at fixed field, and piezoelectric constants are the proper ones. All are those of one domain, with no part from moving walls, hopping defects or a change of phase. Axis 3 is c, from a cation to the anion that it bonds along c, and the tensors are averaged about it. d33f = e33/C33 and e31f = e31 − e33·C13/C33 are a clamped film's, kt² = e33²/(e33² + ε₀·ε33·C33), and the sound speed is the longitudinal one at open circuit. The effective polar frequency is that at which one vibration with all the Born charges' strength would give the ions' part of the permittivity. The shifts are means along axis 3, for a field or a strain along it, and linearity is tested only there. Coordinations are Hoppe's effective ones.", "known_errors": ["Mean errors of r²SCAN+rVV10 against measurements at room temperature, with marks that were set beforehand: undoped wurtzites' stiffness, 5% on 15 values (mark 10%); undoped wurtzites' piezoelectric constants, 17% on 6 values (mark 20%); undoped wurtzites' static permittivity, 8% on 5 values (mark 15%); AlScN's stiffness, 5% on 14 values (mark 10%) and 8% on 6 changes with doping (mark 50%); AlScN's piezoelectric constants e, 10% on 11 values (mark 20%) and 22% on 2 changes with doping (mark 50%); AlScN's piezoelectric constants d, 13% on 7 values (mark 30%); d33 in wurtzite alloys other than AlScN, 57% on 4 values (mark 30%), which misses; their gain in d33, 37% on 6 changes with doping (mark 50%); AlN alloys' coupling, 36% on 7 values (mark 30%) and 65% on 2 changes with doping (mark 50%), which misses; AlN alloys' sound speed, 6% on 5 values (mark 7%) and 20% on 3 changes with doping (mark 50%); AlN alloys' static permittivity, 19% on 8 values (mark 20%); wurtzites' optical permittivity, 12% on 11 values (mark 10%) and 37% on 5 changes with doping (mark 50%), which misses.", "For AlN and its alloys alone, the sizes were off by these amounts: static permittivity −35 to +15% (9 values); constants e −13 to +24% (14 values); constants d −22 to +28% (9 values); coupling −4 to +94% (7 values); stiffness −16 to +14% (19 values); optical permittivity −6 to −3% (3 values).", "Most alloys' measured values are films' or resonators', and laboratories differ by up to about half, so that error may not all be the method's. Strained films, GaN's piezoelectric constants and hosts other than AlN, GaN and ZnO weren't checked against measurements.", "Against denser k-meshes, in three alloys, the semilocal permittivities, stiffnesses and e33 moved by 0.2% at most, and the shears' e by under 2%.", "In 8 polar cells VASP, along our DFT code's patterns of shifts, differed on average by 12.6% in the ions' part of ε33, 1.2% in e33 and 0.3% in C33.", "In 12 nitride alloys, the standard deviation between two or three quasi-random arrangements was 0 to 8% in e33, 1 to 12% in d33f and 0 to 5% in ε33."], "phases": {"wurtzite": {"static_permittivity_33": {"r²SCAN+rVV10": 14.58, "r²SCAN": 14.55, "PBEsol": 15.92, "LDA": 15.85, "HSE06": 14.47}, "static_permittivity_11": {"r²SCAN+rVV10": 10.11, "r²SCAN": 10.15, "PBEsol": 10.7, "LDA": 10.51, "HSE06": 9.87}, "optical_permittivity_33": {"r²SCAN+rVV10": 5.46, "r²SCAN": 5.43, "PBEsol": 6.02, "LDA": 5.98, "HSE06": 5.15}, "optical_permittivity_11": {"r²SCAN+rVV10": 5.22, "r²SCAN": 5.19, "PBEsol": 5.7, "LDA": 5.67, "HSE06": 4.92}, "e33_C_per_m2": {"r²SCAN+rVV10": 2.63, "r²SCAN": 2.53, "PBEsol": 2.88, "LDA": 3.08, "HSE06": 2.65}, "e31_C_per_m2": {"r²SCAN+rVV10": -0.74, "r²SCAN": -0.7, "PBEsol": -0.78, "LDA": -0.84, "HSE06": -0.72}, "e15_C_per_m2": {"r²SCAN+rVV10": -0.28, "r²SCAN": -0.26, "PBEsol": -0.27, "LDA": -0.28, "HSE06": -0.26}, "d33_pm_per_V": {"r²SCAN+rVV10": 28.1, "r²SCAN": 25.8, "PBEsol": 40.7, "LDA": 46.7, "HSE06": 28.5}, "d31_pm_per_V": {"r²SCAN+rVV10": -10.4, "r²SCAN": -9.5, "PBEsol": -14.8, "LDA": -17.0, "HSE06": -10.4}, "d15_pm_per_V": {"r²SCAN+rVV10": -3.0, "r²SCAN": -2.9, "PBEsol": -3.1, "LDA": -3.0, "HSE06": -2.8}, "d33f_pm_per_V": {"r²SCAN+rVV10": 13.85, "r²SCAN": 13.2, "PBEsol": 17.52, "LDA": 18.51, "HSE06": 14.13}, "e31f_C_per_m2": {"r²SCAN+rVV10": -2.53, "r²SCAN": -2.37, "PBEsol": -3.03, "LDA": -3.39, "HSE06": -2.54}, "thickness_coupling_kt2_percent": {"r²SCAN+rVV10": 22.0, "r²SCAN": 20.6, "PBEsol": 26.4, "LDA": 28.9, "HSE06": 22.6}, "C33_GPa": {"r²SCAN+rVV10": 190, "r²SCAN": 192, "PBEsol": 164, "LDA": 166, "HSE06": 188}, "C11_GPa": {"r²SCAN+rVV10": 272, "r²SCAN": 272, "PBEsol": 260, "LDA": 273, "HSE06": 276}, "C12_GPa": {"r²SCAN+rVV10": 147, "r²SCAN": 143, "PBEsol": 145, "LDA": 156, "HSE06": 144}, "C13_GPa": {"r²SCAN+rVV10": 130, "r²SCAN": 126, "PBEsol": 128, "LDA": 138, "HSE06": 129}, "C44_GPa": {"r²SCAN+rVV10": 93, "r²SCAN": 92, "PBEsol": 89, "LDA": 94, "HSE06": 95}, "sound_speed_along_c_km_per_s": {"r²SCAN+rVV10": 8.27, "r²SCAN": 8.26, "PBEsol": 7.91, "LDA": 7.99, "HSE06": 8.25}, "gap_eV": {"r²SCAN+rVV10": 2.33, "r²SCAN": 2.35, "PBEsol": 2.0, "LDA": 1.96, "HSE06": 3.2}, "lattice_constants_A": {"r²SCAN+rVV10": [3.336, 5.024], "r²SCAN": [3.339, 5.045], "PBEsol": [3.344, 4.991], "LDA": [3.322, 4.927], "HSE06": [3.338, 5.024]}, "what_explains_them_in_r²SCAN+rVV10": {"c_over_a": 1.506, "mean_u": 0.4003, "least_and_most_buckling_of_a_column_A": [0.24, 0.67], "volume_per_cation_site_A3": 24.22, "density_g_per_cm3": 3.561, "by_element": {"Al": {"coordination": 3.9, "bond_A": 1.91, "bader_charge_e": 2.49, "born_charge_11_33_e": [2.65, 2.77], "shift_against_N_pm_per_MV_per_cm": 0.33, "shift_against_N_pm_per_percent_of_strain": 1.14}, "Zr": {"coordination": 4.0, "bond_A": 2.069, "bader_charge_e": 2.29, "born_charge_11_33_e": [3.82, 4.27], "shift_against_N_pm_per_MV_per_cm": 0.48, "shift_against_N_pm_per_percent_of_strain": 2.06}, "Sc": {"coordination": 4.0, "bond_A": 2.094, "bader_charge_e": 1.89, "born_charge_11_33_e": [3.03, 3.32], "shift_against_N_pm_per_MV_per_cm": 0.51, "shift_against_N_pm_per_percent_of_strain": 2.11}, "Ca": {"coordination": 4.0, "bond_A": 2.274, "bader_charge_e": 1.43, "born_charge_11_33_e": [2.17, 2.23], "shift_against_N_pm_per_MV_per_cm": 0.4, "shift_against_N_pm_per_percent_of_strain": 2.31}, "N": {"coordination": 3.6, "bond_A": 1.962, "bader_charge_e": -2.23, "born_charge_11_33_e": [-2.8, -2.99]}}, "largest_shear_stress_that_the_held_shape_leaves_GPa": 0.3, "effective_polar_frequency_11_33_per_cm": [577, 449], "ions'_part_of_the_permittivity_33": {"linear": 9.12, "between fields of ±1 MV/cm": 9.11}, "with_the_ions_clamped": {"e33_C_per_m2": -0.5, "C33_GPa": 344}, "ions'_part_of_e33_C_per_m2": {"linear": 3.13, "between strains of ±0.5%": 3.13}}}}, "changes": {"from": "AlN with Sc on 25% of the cation sites, stress-free", "the wurtzite phase's static permittivity along c": {"r²SCAN+rVV10": 2.61, "r²SCAN": 2.57, "PBEsol": 3.12, "LDA": 3.27, "HSE06": 2.61, "methods_agree_on_the_sign": "yes"}, "the wurtzite phase's e33, in C/m²": {"r²SCAN+rVV10": 0.38, "r²SCAN": 0.36, "PBEsol": 0.52, "LDA": 0.59, "HSE06": 0.38, "methods_agree_on_the_sign": "yes"}, "the wurtzite phase's d33 with its plane clamped, in pm/V": {"r²SCAN+rVV10": 4.79, "r²SCAN": 4.54, "PBEsol": 6.97, "LDA": 7.67, "HSE06": 4.93, "methods_agree_on_the_sign": "yes"}, "the wurtzite phase's thickness coupling kt², in %": {"r²SCAN+rVV10": 5.9, "r²SCAN": 5.6, "PBEsol": 8.4, "LDA": 9.4, "HSE06": 6.0, "methods_agree_on_the_sign": "yes"}, "the wurtzite phase's C33, in GPa": {"r²SCAN+rVV10": -58, "r²SCAN": -59, "PBEsol": -60, "LDA": -64, "HSE06": -58, "methods_agree_on_the_sign": "yes"}}, "r²SCAN+rVV10_structure_of_the_wurtzite_phase": {"cell_A": [[10.009, 0.0, 0.0], [0.0, 11.558, 0.0], [0.0, 0.0, 10.049]], "fractional_positions": {"Al": "0.0034 0.0024 0.0042; 0.1631 0.2449 0.0139; 0.9942 0.1582 0.2474; 0.1636 0.4091 0.2456; 0.9953 0.9991 0.5008; 0.9962 0.1552 0.7572; 0.0001 0.4910 0.0078; 0.1589 0.9239 0.2584; 0.0049 0.5063 0.5033; 0.1612 0.7532 0.5118; 0.9961 0.6740 0.7599; 0.1600 0.9217 0.7486; 0.3416 0.1688 0.2579; 0.5020 0.4080 0.2652; 0.5151 0.2511 0.5004; 0.3352 0.4968 0.0174; 0.4973 0.7550 0.0029; 0.5040 0.9209 0.2517; 0.4953 0.7524 0.5028; 0.4963 0.9197 0.7600; 0.8448 0.2425 0.0021; 0.6682 0.1676 0.2494; 0.8323 0.2429 0.5010; 0.6747 0.1581 0.7599; 0.8314 0.7592 0.0083; 0.8328 0.9293 0.2482; 0.6643 0.4976 0.4971; 0.8435 0.9204 0.7629", "Zr": "0.1613 0.2459 0.4832; 0.1661 0.4151 0.7602; 0.8405 0.4055 0.7324; 0.6715 0.6812 0.7429", "Sc": "0.1629 0.7560 0.9836; 0.3218 0.9990 0.0114; 0.4977 0.2505 0.9990; 0.3344 0.9889 0.4816; 0.3335 0.1583 0.7410; 0.4964 0.4096 0.7359; 0.3311 0.6816 0.2445; 0.3285 0.5072 0.4769; 0.3330 0.6718 0.7430; 0.6698 0.9967 0.9867; 0.8337 0.4023 0.2627; 0.6577 0.6708 0.2526", "Ca": "0.0050 0.6675 0.2356; 0.6666 0.0085 0.5039; 0.6706 0.4988 0.9948; 0.8420 0.7555 0.4820", "N": "0.0050 0.0043 0.1912; 0.1679 0.2425 0.2111; 0.9873 0.1615 0.4380; 0.1499 0.4157 0.4402; 0.9994 0.0020 0.6931; 0.1469 0.2443 0.6923; 0.0050 0.1643 0.9476; 0.1701 0.4140 0.9667; 0.0049 0.4745 0.1906; 0.1808 0.7806 0.1811; 0.0308 0.6542 0.4588; 0.1486 0.9116 0.4486; 0.0061 0.5142 0.6977; 0.1535 0.7589 0.7128; 0.9825 0.6539 0.9550; 0.1529 0.9291 0.9335; 0.3313 0.0074 0.2264; 0.4991 0.2498 0.2072; 0.3503 0.1751 0.4527; 0.5070 0.4107 0.4613; 0.3313 0.9864 0.6974; 0.5194 0.2331 0.6924; 0.3174 0.1709 0.9486; 0.4730 0.4153 0.9378; 0.3333 0.4871 0.2155; 0.4976 0.7670 0.1879; 0.3285 0.6855 0.4650; 0.4971 0.8983 0.4339; 0.3244 0.4987 0.6850; 0.5000 0.7681 0.6924; 0.3438 0.6562 0.9588; 0.4857 0.9095 0.9457; 0.6609 0.0080 0.2017; 0.8364 0.2322 0.1891; 0.6731 0.1963 0.4317; 0.8403 0.4159 0.4809; 0.6695 0.9944 0.7408; 0.8360 0.2254 0.6897; 0.6825 0.1771 0.9443; 0.8644 0.3963 0.9354; 0.6585 0.4893 0.2230; 0.8174 0.7717 0.1962; 0.6408 0.6546 0.4655; 0.8504 0.9371 0.4279; 0.6708 0.5011 0.7021; 0.8476 0.7632 0.7134; 0.6652 0.6948 0.9484; 0.8545 0.9156 0.9507"}}, "run_times": ["one phase's search with PET-MAD, and its r²SCAN+rVV10 relaxations in our DFT code, 2 runs (96 atoms): 333 to 339 s each on 8 vCPUs (Intel Xeon).", "r²SCAN+rVV10 relaxations and responses to fields and strains, for 1 phase, in our DFT code (96 atoms): 691 s on 16 vCPUs (AMD EPYC).", "the phases relaxed again in r²SCAN, in our DFT code, with steps from PET-MAD (96 atoms): 87 s on 8 vCPUs (Intel Xeon).", "r²SCAN relaxations and responses to fields and strains, for 1 phase, in our DFT code (96 atoms): 1,366 s on 16 vCPUs (Intel Xeon).", "the phases relaxed again in PBEsol, in our DFT code, with steps from PET-MAD (96 atoms): 116 s on 8 vCPUs (Intel Xeon).", "PBEsol relaxations and responses to fields and strains, for 1 phase, in our DFT code (96 atoms): 497 s on 16 vCPUs (AMD EPYC).", "the phases relaxed again in LDA, in our DFT code, with steps from PET-MAD (96 atoms): 63 s on 8 vCPUs (Intel Xeon).", "LDA relaxations and responses to fields and strains, for 1 phase, in our DFT code (96 atoms): 852 s on 16 vCPUs (Intel Xeon).", "HSE06 relaxations and responses to fields and strains, for 1 phase, in our DFT code (96 atoms): 6,740 s on 16 vCPUs (Intel Xeon)."]}